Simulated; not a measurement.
{"material": "amorphous Al₆₅Si₃₅ oxynitride with 18% N", "nominal_atomic_percent": {"Al": 25.62, "N": 10.9, "O": 49.67, "Si": 13.8}, "how_its_cells_were_made": "The learned potential PET-MAD-S 1.6 cooled 6 melts of about 101 atoms (starting temperature 3900 to 4300 K) at 85 to 95 K/ps, with its pressure corrected to DFT's, to 45% of their starting temperature, and then to 300 K in a few ps. VASP, in r²SCAN+rVV10 without spin, then relaxed each glass's atoms and volume at 0 K. Springs kept the hot anions from pairing. So fast a quench leaves more disorder than a real glass has, and the composition may really crystallise or unmix.", "cell": "Number 5 of 6. One cell's values scatter about the glass's.", "atoms_in_the_cell": {"Al": 25, "N": 11, "O": 49, "Si": 14}, "structure": {"method": "A learned potential's quench, last relaxed in r²SCAN+rVV10 by our DFT code.", "cubic_cell_side_angstrom": 10.335, "positions_angstrom": {"Al": [[10.16, 4.16, 4.33], [8.18, 0.11, 0.76], [3.72, 0.08, 3.54], [9.0, 2.76, 8.81], [2.41, 9.68, 9.66], [5.13, 5.12, 5.4], [8.2, 6.35, 5.37], [1.37, 9.45, 4.72], [3.85, 3.38, 0.12], [1.06, 6.17, 5.71], [9.25, 8.79, 5.74], [2.77, 5.34, 8.05], [4.57, 2.74, 3.12], [3.89, 5.7, 1.48], [1.03, 3.07, 7.11], [6.47, 0.41, 6.83], [9.38, 1.33, 5.71], [6.88, 7.47, 0.65], [9.38, 8.25, 1.26], [9.77, 0.15, 8.53], [6.05, 7.72, 5.83], [1.3, 4.52, 10.17], [1.58, 8.4, 7.58], [1.22, 5.9, 2.54], [3.28, 0.53, 6.66]], "N": [[6.71, 5.96, 6.36], [3.08, 6.93, 2.69], [8.72, 6.52, 0.64], [9.56, 4.26, 10.0], [5.37, 6.53, 0.76], [9.95, 10.21, 4.49], [3.7, 5.0, 9.61], [5.63, 9.13, 6.84], [3.1, 9.46, 7.87], [10.05, 1.77, 7.42], [8.52, 9.51, 7.35]], "O": [[8.11, 3.79, 7.7], [4.93, 9.79, 9.52], [8.43, 4.94, 4.29], [0.57, 1.74, 2.4], [6.81, 7.96, 9.25], [6.6, 2.97, 3.71], [7.64, 8.73, 1.6], [2.11, 2.96, 0.52], [2.06, 0.52, 0.47], [2.69, 8.33, 0.39], [3.21, 1.61, 2.58], [4.57, 2.03, 9.73], [1.86, 6.66, 7.24], [8.97, 9.08, 9.89], [9.64, 2.5, 4.44], [6.26, 5.13, 8.9], [2.16, 9.5, 2.89], [10.09, 4.75, 2.36], [0.83, 9.39, 8.88], [2.12, 7.78, 4.9], [1.24, 5.33, 4.16], [0.61, 7.57, 2.02], [4.17, 3.43, 4.69], [5.36, 1.02, 3.52], [4.82, 1.4, 6.44], [7.46, 1.03, 5.38], [9.06, 1.27, 9.83], [4.44, 3.89, 1.77], [6.6, 0.84, 0.65], [4.45, 7.19, 8.44], [4.51, 8.89, 3.9], [5.77, 3.65, 6.57], [2.12, 5.23, 1.26], [7.64, 8.02, 5.03], [0.65, 9.12, 6.33], [6.67, 1.16, 8.38], [1.57, 4.04, 8.46], [9.76, 9.98, 1.72], [9.81, 6.99, 5.56], [4.52, 6.82, 5.26], [3.66, 4.64, 6.67], [7.58, 4.32, 1.82], [8.12, 1.06, 2.79], [2.72, 0.23, 5.04], [8.98, 6.9, 8.27], [5.9, 5.36, 3.76], [2.65, 2.27, 6.77], [0.39, 4.39, 6.1], [0.83, 6.24, 9.63]], "Si": [[4.7, 8.81, 8.19], [9.76, 0.7, 3.0], [8.21, 8.36, 8.57], [3.59, 7.6, 4.16], [7.14, 4.47, 3.36], [6.78, 4.64, 7.46], [2.19, 8.19, 1.89], [5.72, 0.91, 9.66], [5.04, 6.04, 9.52], [8.96, 4.87, 1.19], [6.92, 1.38, 3.85], [4.17, 3.0, 6.32], [9.59, 6.03, 9.51], [1.92, 1.68, 1.51]]}}, "density": {"method": "The volume that VASP's r²SCAN+rVV10 gave after the learned potential's quench.", "known_error": "It was 4% from the measured density (root mean square) in 45 oxide glasses and dense films.", "g_per_cm3": 3.02}, "thermal_conductivity": {"method": "Calculated by the harmonic theory of Allen and Feldman, in r²SCAN+rVV10 without spin, by our plane-wave PAW DFT code. That relaxed the cell's atoms again at its volume, to 0.003 eV/Å, and found its force constants by perturbation theory, at 500 eV and Γ. They were interpolated to 4×4×4 wavevectors, with the long-ranged forces of the Born charges. A mode's diffusivity sums its couplings to the others by the heat flux, and we gave that sum's delta function a Gaussian's standard deviation of 1.6 meV, which is four spacings of the lower half of the modes. The modes have Bose–Einstein statistics, and the structure is frozen at every temperature. Anharmonicity, the long free paths of sound waves, any electrons' heat and a film's interfaces are left out.", "known_error": "It usually reads low, and it failed its check on films. For about 55 bulk oxide glasses at room temperature, it gave a median 0.8 of the measured value, and 0.65 to 1.1 for eight in ten. About a quarter of those were measured as diffusivities, which we multiplied by our own heat capacities. For 19 oxide and nitride films the median was 0.8 too, but that range was 0.5 to 1.6, and it predicted the changes between one laboratory's films no better than assuming none. In–Zn and In–Ga–Zn oxides read 0.45 to 0.75, and no oxide of Hf or Zr could be checked. Other temperatures are nearly unchecked, and the cold values can be much lower still, as Si₃N₄'s was at 100 K.", "at_300_k_w_per_m_k": 1.33, "along_x_y_and_z_at_300_k_w_per_m_k": [1.31, 1.44, 1.23], "by_temperature_w_per_m_k": {"100 K": 0.525, "150 K": 0.817, "200 K": 1.04, "250 K": 1.2, "300 K": 1.33, "400 K": 1.49, "500 K": 1.58, "600 K": 1.64}}, "dielectric_response": {"method": "Perturbation theory in r²SCAN+rVV10 by our DFT code, on a shifted 2×2×2 mesh, with the ions' part from the harmonic modes at Γ. One soft mode can dominate that part in a cell.", "known_error": "These weren't themselves checked against measurements. In 356 oxide cells both constants were a median 2% above those of a method in VASP, whose static constant erred by about 25% against measured oxides. That one was 1.6 to 1.8 times too high for five of nine films with much La or Zr, and only 0.4 to 0.6 of the four highest measured constants, those of Nb₂O₅, SrTa₂O₆, LaLuO₃ and a bismuth borate.", "electronic_dielectric_constant": 2.96, "static_dielectric_constant": 10.2, "mean_born_charges_e": {"Al": 2.79, "N": -2.15, "O": -1.85, "Si": 3.19}}, "run_times": ["r²SCAN+rVV10 relaxation, perturbation theory with a field and Allen–Feldman sums in our DFT code (99 atoms): 351 s on 16 vCPUs (AMD EPYC)."]}